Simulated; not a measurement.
{"material": "amorphous Zn₄₀Sn₂₃Al₂₁In₁₆ oxide", "family": "amorphous oxide semiconductors", "design": {"base": "Zn", "second": "Al", "second_percent": 21, "third": "Sn", "third_percent": 23, "fourth": "In", "fourth_percent": 16}, "nominal_atomic_percent": {"Al": 8.7, "In": 6.63, "O": 58.59, "Sn": 9.52, "Zn": 16.56}, "method": "One cell of this glass, which learned potentials quenched from the melt and DFT then relaxed. One cell's values scatter about the glass's. Springs kept the hot anions from pairing. So fast a quench leaves more disorder than a real glass has, and the composition may really crystallise or unmix. VASP then calculated the cells in r²SCAN+rVV10 at one k-point, without spin. A cell counts as relaxed if no force is over 0.15 eV/Å. A learned potential proposes how the ions follow a strain or a field, and directions in which it slides are pinned. That can leave one cell's modulus a fifth too high. The moduli are Voigt's averages, an upper bound. Neighbours are counted within 1.32 times the cation's usual distance to its three nearest anions, and their means are over the cations. The mean bond length averages each kind of bond's median. The formation energy is from the elements' crystals and molecules, whose runs had their own cutoff and k-meshes, with no correction. The electrons' responses are plain r²SCAN's. ε∞ is from our DFT code, by perturbation theory on a 3×3×3 mesh, with the cells as VASP had relaxed them. The ions' part of κ is VASP's, with Born charges from a finite field at one k-point. The spectrum is VASP's, of independent electrons on a 3×3×3 mesh, with the empty bands raised by HSE06's shift. Tauc's line is fitted where α is 30,000 to 200,000 per cm, and no gap is given where it ends well below the cells' lowest transitions. The index is at 633 nm, from our DFT code's ε∞, with that spectrum's dispersion.", "check_against_measurements": {"summary": "Against measurements on dense films and bulk glasses of oxides and oxynitrides, this method's mean error, and its root-mean-square error in a change, were: density 1% low and 5% (45 cases); Young's modulus 18% low and 21% (29 cases); index 1% high and 3% (34 cases); dielectric constant κ 3% low and 37% (76 cases); Tauc gap 13% low and 23% (31 cases, and 1 with no value). Over amorphous materials of all sorts, they were 1% high and 2% for 50 bond lengths, and 1% high and 13% for 53 coordination numbers. No formation energy or thermal conductivity was compared. Those cases had ε∞ from VASP's finite field at one k-point, so the index and κ with our DFT code's ε∞ haven't been compared with measurements.", "properties": {"density": {"bar": "met", "least_change_taken_as_resolved": "12%"}, "Young's modulus": {"bar": "missed, with an error in a change of 21% (23% among films), against a bar of 11% and 64% for predicting no change", "least_change_taken_as_resolved": "26%"}, "refractive index": {"bar": "missed, with an error in a change of 4.1% among films, against a bar of 3.5% and 19% for predicting no change", "least_change_taken_as_resolved": "7%"}, "dielectric constant κ": {"bar": "missed, with an error in a change of 37% (45% among films), against a bar of 15% and 90% for predicting no change", "least_change_taken_as_resolved": "57%"}, "mean bond length": {"bar": "missed, with an error in a change of 2.7% among films, against a bar of 2% and 22% for predicting no change", "least_change_taken_as_resolved": "4%"}, "mean coordination number": {"bar": "missed, with an error in a change of 13% (15% among films), against a bar of 10% and 69% for predicting no change", "least_change_taken_as_resolved": "17%"}}}, "atoms_in_the_cell": {"Al": 9, "In": 7, "O": 61, "Sn": 10, "Zn": 17}, "density_g_per_cm3": 5.712, "youngs_modulus_gpa": 124.049, "mean_coordination": 4.977, "mean_bond_length_angstrom": 2.009, "formation_energy_ev_per_atom": -2.009, "static_dielectric_constant": 13.831, "refractive_index": 2.022, "bulk_modulus_gpa": 110.581, "shear_modulus_gpa": 47.238, "electronic_dielectric_constant": 3.925, "hse06_gap_between_levels_at_gamma_ev": 2.889, "failures": [], "structure_from_the_learned_potential": {"cubic_cell_side_angstrom": 10.8, "positions_angstrom": {"Al": [[10.009, 5.014, 4.632], [1.126, 4.852, 0.06], [6.957, 0.148, 9.574], [2.835, 1.307, 6.57], [4.208, 9.785, 0.511], [3.514, 2.012, 4.005], [7.863, 4.191, 6.516], [5.42, 4.407, 2.795], [6.666, 2.631, 0.632]], "In": [[4.185, 7.651, 9.005], [3.792, 2.64, 0.856], [2.385, 4.91, 2.875], [9.313, 4.55, 9.317], [9.478, 1.523, 7.676], [1.478, 2.431, 8.962], [4.632, 4.257, 5.858]], "O": [[8.371, 8.508, 10.376], [5.536, 5.792, 4.147], [9.514, 5.949, 3.157], [0.69, 4.064, 3.936], [9.452, 5.882, 0.186], [10.566, 0.932, 1.236], [5.888, 9.607, 9.956], [9.101, 2.983, 2.878], [1.209, 0.335, 9.647], [8.075, 3.051, 7.958], [3.525, 5.671, 9.111], [4.174, 0.743, 0.227], [10.387, 1.017, 3.919], [0.688, 1.296, 7.021], [4.233, 0.487, 3.481], [0.361, 8.705, 9.886], [6.021, 1.074, 8.359], [7.087, 4.968, 2.397], [5.321, 7.807, 7.279], [2.986, 10.34, 6.871], [10.394, 9.101, 1.808], [7.045, 2.846, 5.4], [4.022, 3.765, 3.885], [8.172, 3.508, 0.212], [7.652, 7.526, 1.877], [8.612, 0.017, 8.894], [4.36, 8.827, 4.404], [1.189, 9.418, 4.496], [5.482, 3.346, 10.289], [2.073, 1.627, 4.975], [2.541, 6.898, 3.526], [8.482, 5.581, 7.765], [1.624, 3.815, 7.249], [3.344, 9.538, 9.521], [7.311, 8.478, 4.385], [4.201, 4.892, 1.556], [3.227, 5.734, 6.064], [6.133, 4.609, 7.197], [5.681, 2.746, 2.069], [8.269, 8.226, 7.334], [5.622, 9.532, 1.738], [8.849, 0.457, 5.974], [2.379, 2.423, 2.475], [10.745, 9.44, 7.304], [0.584, 5.33, 9.227], [2.266, 3.514, 10.552], [4.33, 7.862, 0.43], [9.588, 3.478, 5.657], [0.103, 6.253, 5.645], [8.229, 5.574, 5.267], [2.231, 7.682, 7.774], [10.24, 2.6, 9.37], [6.15, 6.565, 9.847], [3.277, 1.893, 8.169], [7.701, 0.335, 3.343], [7.382, 1.094, 0.178], [2.556, 9.56, 1.492], [0.044, 3.84, 1.16], [1.649, 6.028, 1.197], [6.085, 10.461, 5.684], [4.324, 2.11, 5.799]], "Sn": [[8.968, 4.661, 1.682], [5.921, 10.024, 3.644], [6.496, 8.085, 0.379], [9.435, 8.991, 8.799], [2.036, 5.676, 7.754], [0.838, 10.093, 0.551], [1.693, 9.557, 8.308], [7.406, 6.589, 3.669], [0.341, 2.415, 2.601], [8.53, 1.857, 4.478]], "Zn": [[7.792, 9.547, 5.991], [2.819, 9.906, 3.658], [4.206, 0.556, 9.097], [9.356, 6.853, 6.558], [6.176, 3.114, 8.547], [4.585, 9.304, 6.346], [9.5, 7.621, 0.982], [2.815, 7.481, 1.606], [6.741, 6.622, 7.917], [1.108, 7.573, 4.698], [9.373, 10.417, 2.687], [4.799, 5.226, 10.507], [0.295, 10.733, 5.558], [9.255, 1.741, 0.022], [6.05, 1.424, 6.392], [4.081, 6.976, 4.795], [0.799, 2.998, 5.737]]}}, "structure_relaxed_by_dft": {"cubic_cell_side_angstrom": 10.79, "positions_angstrom": {"Al": [[10.006, 5.02, 4.629], [1.128, 4.852, 0.066], [6.951, 0.144, 9.554], [2.808, 1.311, 6.568], [4.201, 9.78, 0.511], [3.511, 2.004, 3.999], [7.86, 4.188, 6.504], [5.415, 4.396, 2.8], [6.66, 2.619, 0.633]], "In": [[4.191, 7.647, 8.982], [3.792, 2.633, 0.856], [2.384, 4.912, 2.882], [9.304, 4.543, 9.317], [9.478, 1.521, 7.667], [1.479, 2.426, 8.969], [4.622, 4.245, 5.856]], "O": [[8.365, 8.525, 10.394], [5.533, 5.775, 4.16], [9.504, 5.945, 3.153], [0.685, 4.066, 3.927], [9.416, 5.883, 0.186], [10.561, 0.927, 1.232], [5.88, 9.591, 9.922], [9.092, 2.976, 2.864], [1.199, 0.33, 9.64], [8.072, 3.042, 7.934], [3.52, 5.667, 9.094], [4.167, 0.743, 0.212], [10.376, 1.016, 3.909], [0.71, 1.288, 7.02], [4.236, 0.488, 3.467], [0.362, 8.686, 9.879], [6.022, 1.076, 8.344], [7.082, 4.954, 2.417], [5.311, 7.783, 7.24], [2.981, 10.335, 6.862], [10.388, 9.089, 1.815], [7.032, 2.854, 5.381], [4.012, 3.757, 3.879], [8.157, 3.503, 0.207], [7.627, 7.504, 1.88], [8.61, 0.019, 8.884], [4.367, 8.815, 4.388], [1.191, 9.41, 4.497], [5.476, 3.34, 10.285], [2.062, 1.634, 4.962], [2.552, 6.892, 3.534], [8.486, 5.563, 7.755], [1.583, 3.815, 7.257], [3.338, 9.525, 9.508], [7.319, 8.474, 4.376], [4.198, 4.89, 1.561], [3.21, 5.714, 6.059], [6.129, 4.604, 7.186], [5.686, 2.737, 2.078], [8.25, 8.214, 7.341], [5.63, 9.534, 1.723], [8.847, 0.462, 5.965], [2.377, 2.41, 2.47], [10.724, 9.432, 7.298], [0.577, 5.338, 9.231], [2.266, 3.516, 10.55], [4.328, 7.859, 0.434], [9.574, 3.476, 5.641], [0.111, 6.244, 5.656], [8.231, 5.574, 5.266], [2.225, 7.677, 7.749], [10.228, 2.596, 9.361], [6.144, 6.564, 9.827], [3.276, 1.909, 8.16], [7.692, 0.338, 3.332], [7.368, 1.081, 0.177], [2.557, 9.558, 1.498], [0.041, 3.845, 1.157], [1.644, 6.03, 1.205], [6.086, 10.455, 5.672], [4.308, 2.104, 5.793]], "Sn": [[8.951, 4.655, 1.679], [5.92, 10.017, 3.633], [6.491, 8.085, 0.377], [9.422, 8.98, 8.801], [2.022, 5.675, 7.748], [0.837, 10.074, 0.554], [1.687, 9.545, 8.295], [7.396, 6.582, 3.676], [0.344, 2.409, 2.591], [8.519, 1.858, 4.463]], "Zn": [[7.791, 9.536, 5.988], [2.82, 9.885, 3.644], [4.207, 0.547, 9.063], [9.349, 6.851, 6.559], [6.176, 3.117, 8.542], [4.583, 9.31, 6.337], [9.497, 7.605, 1.008], [2.822, 7.473, 1.617], [6.737, 6.601, 7.901], [1.127, 7.566, 4.71], [9.359, 10.405, 2.681], [4.789, 5.226, 10.5], [0.289, 10.725, 5.544], [9.245, 1.723, 0.015], [6.04, 1.427, 6.382], [4.09, 6.974, 4.823], [0.799, 3.007, 5.723]]}}, "run_times": ["r²SCAN response to a field in our DFT code, 4 runs (97 to 104 atoms): 27 to 31 s each on one H100."]}